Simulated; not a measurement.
{"formula": "LiReO2F4", "space_group": "P-42_1m", "property": "refractive index and optical absorption", "method": {"name": "r²SCAN+rVV10 by independent particles, moved to HSE06's gap, without excitons, local fields, phonons or spin–orbit coupling", "program": "dft", "known_error": "In our tests on 54 crystals with direct gaps over 1.2 eV, it missed the refractive index measured below the gap by 3% on average, while Abbe numbers were about a quarter too high, and absorption near the edge was often only half the measured."}, "notes": ["Local fields would lower the index and the absorption most for light polarised perpendicular to its layers. In our tests on four layered semiconductors, that index less the one within the layers was 0.2 to 0.6 too high, so a large birefringence may be half the real one, and a small one many times too small or of the wrong sign. If p, d or f levels of Re form a band edge, spin–orbit coupling mixes them, which can brighten a weak or forbidden transition, though not one that parity forbids.", "The onsets share the error of HSE06's gap. In our tests on 35 oxides of early transition metals to which it gave over 4 eV, HSE06's gap was always wider than the measured one, mostly an edge of absorption, by 1.0 eV on average.", "The remaining notes are on the crystal's structure and ground state.", "The gap of a halide in r²SCAN+rVV10 is typically 25 to 35% too narrow, by our tests.", "With spin–orbit coupling a gap in r²SCAN+rVV10 is usually too narrow, so it needn't be nearer the real one than the gap without."], "caution": "Some of these results are doubtful; see the notes after them.", "structure": {"cell": {"a": 4.644, "c": 8.763}, "sites": [["Li", "2c", 0, 0.5, 0.0801], ["Re", "2c", 0, 0.5, 0.7219], ["O", "4e", 0.2, 0.7, 0.6023], ["F", "4e", 0.1885, 0.6885, 0.9047], ["F", "4e", 0.2195, 0.7195, 0.2402]], "relaxed_in": "r²SCAN+rVV10", "starting_structure": "a measured one from the Crystallography Open Database"}, "values": {"refractive_index_at_long_wavelengths": 1.81, "electronic_permittivity": 3.26, "refractive_index_at_589_nm": 1.84, "refractive_index_at_589_nm_by_polarisation": {"across c": 1.85, "along c": 1.83}, "birefringence_at_long_wavelengths": 0.021, "birefringence_at_589_nm": 0.025, "abbe_number": 30, "onset_of_direct_absorption_at_1_per_μm_eV": 5.01, "onset_above_band_gap_eV": 0.0, "onset_of_direct_absorption_at_10_per_μm_eV": 5.89, "direct_absorption_at_589_nm_per_μm": 0, "efficiency_of_an_ideal_solar_cell_0.5_μm_thick_by_direct_absorption_percent": 0.0}, "ground_state": {"method": "r²SCAN+rVV10", "program": "dft", "energy_above_hull_meV_per_atom": 0, "magnetic_order": "none"}, "notes_on_the_results": {"notes": ["Every transition is moved up by 1.24 eV, which makes the least direct gap 5.01 eV, as in HSE06. That is also its band gap.", "The transition across r²SCAN+rVV10's least direct gap, at A, is weak: its Kane energy 2|p|²/m is 0.05 eV, as a mean over polarisations (0.00 across c and 0.16 along c). Several states lie at each end, and the Kane energy is summed over those at one end. The first transition at that point whose mean Kane energy is 1 eV or more lies 1.03 eV higher.", "Up to 12 eV, the mean ε₂, smoothed, has peaks of 0.48 at 5.5 eV, 10 at 6.3 eV, 0.79 at 8.9 eV and 3.2 at 10.1 eV.", "Spin–orbit coupling, which is left out, narrows the least direct gap by 0.12 eV, and may move the onsets by as much."]}, "run_times": {"this_property": ["HSE06 single point (16 atoms, 32 k-points): 10 s on 16 vCPUs (AMD EPYC).", "r²SCAN+rVV10 single point with independent-particle optics, 2 runs (16 atoms, 100 k-points): 13 s (1 k-point for the optics, 37 empty bands) and 2.9 min (54 empty bands) on 4 vCPUs (AMD EPYC).", "Together these used 15 vCPU-minutes."]}}